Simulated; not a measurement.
{"formula": "LiTl2TaS4", "space_group": "C2", "property": "effective masses", "method": {"name": "r²SCAN+rVV10 without spin–orbit coupling or phonons, as the bare bands' conductivity masses, averaged over each edge's carriers at 300 K", "program": "The DFT code and BoltzTraP2 26.3.1", "known_error": "Without spin–orbit coupling, masses in compounds of Tl, Pb, Bi, Po or At can be far off, and in our tests on two lead chalcogenides were about four times the measured ones or more."}, "notes": ["A carrier's mass is the harmonic mean over directions.", "The distance to the next band is the least at one k-point, among the states within 0.1 eV of the edge.", "Spin–orbit coupling on its heavy atoms can change the masses markedly.", "Coordinates of k are in the reciprocal axes of the conventional cell.", "The remaining notes are on the crystal's structure and ground state.", "The gap in r²SCAN+rVV10 is typically 20 to 30% too narrow, by our tests.", "With spin–orbit coupling a gap in r²SCAN+rVV10 is usually too narrow, so it needn't be nearer the real one than the gap without."], "structure": {"cell": {"a": 9.855, "b": 8.068, "c": 6.943, "beta": 131.02}, "sites": [["Li", "2a", 0, 0, 0], ["Tl", "2a", 0, 0.4228, 0], ["Tl", "2b", 0, 0.2579, 0.5], ["Ta", "2b", 0, 0.7725, 0.5], ["S", "4c", 0.1555, 0.9433, 0.4449], ["S", "4c", 0.2029, 0.6252, 0.8671]], "relaxed_in": "r²SCAN+rVV10", "starting_structure": "a calculated one from the Alexandria database"}, "values": {"electron_mass_mₑ": 0.87, "electron_masses_by_direction_mₑ": {"normal to the ab plane": 0.62, "along a": 0.85, "along b": 1.5}, "electron_density_of_states_mass_mₑ": 1.8, "effective_density_of_conduction_states_at_300_K_per_cm3": 5.9e+19, "conduction_bottom_at": "near k = (0.91, 0, −0.72)", "distance_to_the_next_conduction_band_eV": 0.33, "hole_mass_mₑ": 0.81, "hole_masses_by_direction_mₑ": {"along b": 0.61, "at 9° from a": 0.73, "at 9° from the normal to the ab plane": 1.5}, "hole_density_of_states_mass_mₑ": 0.85, "effective_density_of_valence_states_at_300_K_per_cm3": 2e+19, "valence_top_at": "zone-boundary point k = (1, 0, −0.5)", "distance_to_the_next_valence_band_eV": 0.63}, "ground_state": {"method": "r²SCAN+rVV10", "program": "dft", "energy_above_hull_meV_per_atom": 52, "magnetic_order": "none"}, "run_times": {"this_property": ["r²SCAN+rVV10 single point with band energies, 5 runs (8 atoms, 45 k-points): from 10 s (bands at 88 k-points) to 31 s (bands at 274 k-points) on 16 vCPUs, summing to 90 s.", "r²SCAN+rVV10 single point with band energies (8 atoms, 45 k-points, bands at 1 k-point): 4 s on 4 vCPUs (AMD EPYC).", "BoltzTraP2, band interpolation and Boltzmann transport (8 atoms, 3 bands, 587 irreducible k-points): 8 s on 4 vCPUs (AMD EPYC).", "Together these used 25 vCPU-minutes."]}}